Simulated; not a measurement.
{"formula": "MoCo8", "space_group": "I4/mmm", "property": "plasma frequency and Fermi velocity", "method": {"name": "r²SCAN", "program": "The DFT code and BoltzTraP2 26.3.1", "known_error": "In our tests on 28 metals, its plasma frequencies missed the measured ones by 13% in the median and were mostly too high, most of all in the magnets Fe and FeSn, at 1.7 and 2.6 times the measured."}, "notes": ["BoltzTraP2 interpolated the bands from 457 irreducible k-points. The sums over the Fermi surface are at 300 K, without spin–orbit coupling. The plasma frequency is Drude's, unscreened. All electrons are taken to have one mean free path λ, which isn't calculated. Correlations that make electrons heavier are left out.", "These are the figures of the magnetic order that is given, and can change much with that order.", "The remaining notes are on the crystal's structure and ground state.", "r²SCAN puts the magnetic metals Cr, Fe and Co too low in energy beside many of their compounds, so one that has been made can seem unstable, most of all where that element is among its competing phases.", "r²SCAN can give a metal moments that are too large, or that the real one lacks, and can choose the wrong order."], "structure": {"cell": {"a": 7.566, "c": 3.562}, "sites": [["Mo", "2a", 0, 0, 0], ["Co", "8h", 0.3289, 0.3289, 0], ["Co", "8i", 0.3388, 0, 0]], "relaxed_in": "r²SCAN", "starting_structure": "a calculated one from the Alexandria database"}, "values": {"plasma_frequency_eV": 4.33, "rms_fermi_velocity_1e5_m_per_s": 2.9, "resistivity_times_mean_free_path_1e-16_ohm_m2": 8.32, "lowest_plasma_frequency_eV": 3.85, "highest_plasma_frequency_eV": 5.16, "resistivity_times_mean_free_path_along_best_axis_1e-16_ohm_m2": 5.91, "resistivity_times_mean_free_path_along_worst_axis_1e-16_ohm_m2": 10.4, "spin_polarisation_of_current_percent": -12}, "ground_state": {"method": "r²SCAN", "program": "dft", "energy_above_hull_meV_per_atom": 143, "magnetic_order": "ferromagnetic"}, "notes_on_the_results": {"notes": ["The plasma frequency is 3.85 eV in the ab plane and 5.16 along c, with a root mean square of 4.33.", "The resistivity times λ is 10.4 × 10⁻¹⁶ Ω m² in the ab plane and 5.91 along c, with a harmonic mean of 8.32.", "The mean plasma frequency is 2.87 eV for the majority spin and 3.24 eV for the minority spin, which add in squares. In these sums the two spins have 0.47 and 0.50 states per eV and atom, with root-mean-square velocities of 2.75 and 3.03 × 10⁵ m/s. With one relaxation time, the current's spin polarisation is 12%, in favour of the minority spin."]}, "run_times": {"this_property": ["r²SCAN single point with band energies, 6 runs (9 atoms, 1,029 k-points, spin-polarised): from 20 s (bands at 78 k-points) to 74 s (bands at 320 k-points) on 16 vCPUs, summing to 4.3 min.", "BoltzTraP2, band interpolation and Boltzmann transport, 3 runs (9 atoms): from 6 s (21 bands, 78 irreducible k-points) to 8 s (21 bands, 457 irreducible k-points) on 4 vCPUs (AMD EPYC), summing to 20 s.", "Together these used 70 vCPU-minutes."]}}